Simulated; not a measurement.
{"formula": "Cs4FeO4", "space_group": "P2_1/c", "property": "magnetic ground state among collinear orders", "method": {"name": "r²SCAN+U (U = 2.5 eV on Fe)", "program": "dft", "known_error": "On oxides and halides with a U in our tests, it told rightly whether a magnet has a net moment or is an antiferromagnet in 158 of 184, missed measured ordered moments by 0.3 μB on average, and gave an order to 10 of 11 that really have none. Its competing phases and elements may have used one too. Put on one zero, their energies agreed within 0.13 meV per atom in nine of ten, but about one magnetic run in fifty ended in another state."}, "notes": ["The moments are spins alone, and a site's is that within a sphere whose radius is about 0.4 of its atom's shortest bond.", "A label such as O1 counts that element's sites, in the structure's order.", "In our tests on oxides, the gap in r²SCAN with a U missed measured ones by 0.5 eV on average, and was about as often too wide as too narrow."], "caution": "Some of these results are doubtful; see the notes after them.", "values": {"magnetic_order": "antiferromagnetic", "kind_of_order_is_decided_in_this_method": false, "net_moment_μB_per_formula_unit": 0.0, "site_moments_μB": {"Fe": [3.08, -3.08], "O1": [0.09, -0.09], "O2": [0.1, -0.1], "O3": [0.09, -0.09], "O4": [0.11, -0.11]}, "list_of_orders": [{"order": "spins opposed in half of the Fe–Fe pairs at 6.04 Å, all at 6.06 Å and all at 7.25 Å", "energy_meV_per_magnetic_atom": -0.3}, {"order": "spins opposed in half of the Fe–Fe pairs at 6.04 Å, all at 6.06 Å and none at 7.25 Å", "energy_meV_per_magnetic_atom": -0.3}, {"order": "spins opposed in half of the Fe–Fe pairs at 6.04 Å, none at 6.06 Å and all at 7.25 Å", "energy_meV_per_magnetic_atom": -0.3}, {"order": "the ground state's order (spins opposed in none of the Fe–Fe pairs at 6.04 Å, all at 6.06 Å and all at 7.25 Å)", "energy_meV_per_magnetic_atom": -0.2}, {"order": "spins opposed in all of the Fe–Fe pairs at 6.04 Å, all at 6.06 Å and none at 7.25 Å", "energy_meV_per_magnetic_atom": -0.2}, {"order": "parallel spins", "energy_meV_per_magnetic_atom": 0}]}, "structure": {"cell": {"a": 10.859, "b": 6.93, "c": 11.625, "beta": 98.94}, "sites": [["Cs", "4e", 0.0641, 0.0799, 0.3259], ["Cs", "4e", 0.1613, 0.619, 0.5075], ["Cs", "4e", 0.3905, 0.7087, 0.7866], ["Cs", "4e", 0.4071, 0.2353, 0.9317], ["Fe", "4e", 0.2408, 0.1309, 0.6465], ["O", "4e", 0.0936, 0.2246, 0.5785], ["O", "4e", 0.1984, 0.5012, 0.2696], ["O", "4e", 0.3363, 0.1524, 0.1648], ["O", "4e", 0.3395, 0.5368, 0.0808]], "relaxed_in": "r²SCAN+U (U = 2.5 eV on Fe)", "starting_structure": "a calculated one from the Materials Project"}, "ground_state": {"method": "r²SCAN+U", "program": "dft", "energy_above_hull_meV_per_atom": 0}, "notes_on_the_results": {"notes": ["By their coarse meshes of k-points, the list's energies can be several meV off.", "The lowest orders that were compared lie within 1 meV per magnetic atom of each other, so in this method the crystal would order only below about 10 K, if at all, unless other pairs of spins couple more strongly.", "The magnetic order is undecided, since the lowest states are too close to rank with confidence. One of them has a net moment of 2.0 μB per formula unit, and the values are for another. Spins are parallel out to 6.04 Å, and opposed in all of the Fe–Fe pairs at 6.06 Å and in all at 6.73 Å. The spins form alternating (100) layers, 5.2 to 5.6 Å apart. With its spins parallel, the net moment is 4.00 μB per formula unit, which counts the spin outside the spheres too.", "This is the lowest state found from 14 collinear starts. The list's distances and energies, per Fe, are from rougher runs with fewer k-points, on the structure relaxed from parallel spins. With the full k-points, and relaxed only where that promised a gain, this state lies 0.3 meV per Fe below parallel spins. Relaxing this order promised next to no gain, so its structure is the one to which the parallel start relaxed. The order that is lowest in the list has no final run to set against this one, so the pattern of the opposed spins is in doubt. In the rougher runs, an opposed order at −0.3 meV per Fe has a gap in r²SCAN+U that is 0.06 eV wider than parallel spins'. The list leaves out further states, from −0.2 up.", "The electrons with a U may settle in several states, and this is the lowest that a search found in this cell."]}}